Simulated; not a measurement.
{"formula": "CrOCl", "space_group": "Pmmn", "property": "relaxed structure and ground state", "method": {"name": "vdW-DF3-opt2", "program": "VASP 6.6.1", "in_general": "The crystal is relaxed with density functional theory in VASP, a plane-wave PAW code, using vdW-DF3-opt2, a nonlocal van der Waals functional, with spin. DFT starts from a learned potential's guess (PET-MAD or PET-OMat) where that lies near the starting structure, and from the starting structure too where the guess goes far. A few collinear magnetic orders are tried wherever a moment survives, and the relaxation keeps the starting symmetry unless such an order lowers it. All this is at 0 K, for perfectly ordered crystals, without zero-point energy, spin–orbit coupling or a Hubbard U. VASP gives the energies, forces and stresses, and our own optimiser moves the atoms and the cell, with the stress corrected for the finite cutoff.", "caveats": ["This functional's exchange is a GGA's, which makes a magnetic insulator's gap far too narrow, or closes it. In our test rev-vdW-DF2 gave NiCl₂ 1.0 eV, where HSE06 gave 4.2."]}, "notes": ["This functional's exchange is a GGA's, which makes a magnetic insulator's gap far too narrow, or closes it. In our test rev-vdW-DF2 gave NiCl₂ 1.0 eV, where HSE06 gave 4.2."], "caution": "Some of these results are doubtful; see the notes after them.", "values": {"volume_Å3_per_atom": 15.59, "density_g_per_cm3": 3.67, "formation_energy_eV_per_atom": -1.748, "band_gap_eV": 1.19, "least_direct_gap_eV": 1.26, "magnetic_order": "antiferromagnetic", "net_spin_moment_μB_per_formula_unit": 0.0, "largest_atomic_spin_moment_μB": 2.34}, "structure": {"origin_choice": 2, "cell": {"a": 3.159, "b": 3.853, "c": 7.683}, "sites": [["Cr", "2a", 0.25, 0.25, 0.1098], ["O", "2b", 0.25, 0.75, 0.0562], ["Cl", "2b", 0.25, 0.75, 0.6702]], "relaxed_in": "vdW-DF3-opt2", "starting_structure": "a calculated one from the Materials Project", "before_relaxation": {"space_group": "Pmmn", "origin_choice": 2, "cell": {"a": 3.19, "b": 3.867, "c": 7.952}, "sites": [["Cr", "2a", 0.25, 0.25, 0.106], ["O", "2b", 0.25, 0.75, 0.0522], ["Cl", "2b", 0.25, 0.75, 0.6814]]}}, "notes_on_the_results": {"notes": ["Relaxed CrOCl: space group Pmmn, 6 atoms in the primitive cell, 15.59 Å³ per atom, 3.67 g/cm³", "Neighbours: Cr has 4 O (2 at 1.97 and 2 at 2.03 Å) and 2 Cl at 2.31 Å [CrO₄Cl₂ octahedron, angles 82 to 102°]. O has 4 Cr (2 at 1.97 and 2 at 2.03 Å). Cl has 2 Cr at 2.31 Å (86° apart). The shortest Cr–Cr distance is 3.01 Å.", "The strongest bonds, judged by their lengths, form layers, and the shortest contact between those is Cl–Cl at 3.61 Å.", "Formation energy: −1.748 eV per atom, from antiferromagnetic bcc Cr (space group Im-3m), O₂ molecules and Cl₂ molecules.", "Magnetism: antiferromagnetic, with no net moment. Spins are opposed in half of the Cr–Cr pairs at 3.01 Å and in all at 3.16 Å. The spins form alternating (102) layers, 2.4 Å apart. The pairs that O bridges at over 140° are Cr–O–Cr at 3.85 Å (156°), all parallel. The moments within atomic spheres, whose radii are about 0.4 of each atom's shortest bond and so grow with it, are Cr ±2.34 μB.", "This is the lowest state found from nine collinear starts. On the structure relaxed from parallel spins, rougher runs with fewer k-points give the states these energies in meV per Cr, by the share of Cr–Cr pairs that are opposed: 1/4 at 3.02 Å, none at 3.85 Å and 1/4 at 6.49 Å, −3.0; this order (half at 3.02 Å, none at 3.85 Å and half at 6.49 Å), −2.5; parallel, 0; none at 3.02 Å, none at 3.85 Å and all at 6.49 Å, 0.0; half at 3.02 Å, all at 3.85 Å and half at 6.49 Å, +30. With each relaxed and with the full k-points, this state lies 6.7 meV per Cr below parallel spins. The order that is lowest in the list ends 1.2 meV per Cr above this one. The list leaves out further states, from +7.1 up.", "By our own fit to the orders' energies, the couplings compete. So a non-collinear order, which this search leaves out, is likely to be lower.", "This order strains the crystal by up to 0.2% and shifts atoms by up to 0.02 Å, which is averaged out in the structure above.", "Band gap (vdW-DF3-opt2): 1.19 eV, indirect. The least direct gap is 1.26 eV. That is in the zone of the magnetic cell, which is twice as large as the crystal's primitive cell and folds its bands."]}, "run_times": {"this_calculation": ["VASP, vdW-DF3-opt2 single point, 13 runs: from 23 s (6 atoms, 80 k-points, light settings) to 1.8 min (12 atoms, 48 k-points, spin-polarised, light settings) on 16 vCPUs, summing to 13 min.", "VASP, vdW-DF3-opt2 single point (24 atoms, 24 k-points, spin-polarised, light settings): 2.9 min on 32 vCPUs (AMD EPYC).", "The learned potential PET-OMat, finite-difference Hessian to precondition DFT's relaxation, 8 runs: from 8 s (6 atoms) to 12 s (24 atoms) on 4 vCPUs (AMD EPYC), summing to 77 s.", "VASP, vdW-DF3-opt2 relaxation, 7 runs (spin-polarised): from 2.7 min (6 atoms, 96 k-points, 3 steps) to 13 min (12 atoms, 120 k-points, 3 steps) on 16 vCPUs, summing to 38 min.", "VASP, vdW-DF3-opt2 relaxation, 2 runs (24 atoms, spin-polarised): 12 min (60 k-points, 3 steps) and 16 min (24 k-points, 5 steps) on 32 vCPUs (AMD EPYC).", "VASP, vdW-DF3-opt2 single point with band energies (12 atoms, 120 k-points, bands at 154 k-points, spin-polarised): 9.6 min on 16 vCPUs (AMD EPYC).", "Together these used 33 vCPU-hours."]}}